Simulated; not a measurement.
{"formula": "GeSe", "space_group": "Pnma", "property": "relaxed structure and ground state", "method": {"name": "BLYP", "program": "dft", "in_general": "The crystal is relaxed with density functional theory in a plane-wave PAW code, using BLYP, a GGA functional, with spin. DFT starts from a learned potential's guess (PET-MAD or PET-OMat) where that lies near the starting structure, and from the starting structure too where the guess goes far. A few collinear magnetic orders are tried wherever a moment survives, and the relaxation keeps the starting symmetry unless such an order lowers it. All this is at 0 K, for perfectly ordered crystals, without zero-point energy, spin–orbit coupling, a Hubbard U or long-range dispersion forces."}, "caution": "Some of these results are doubtful; see the notes after them.", "structure": {"cell": {"a": 21.901, "b": 3.899, "c": 5.089}, "sites": [["Ge", "4c", 0.1894, 0.25, 0.2182], ["Se", "4c", 0.3033, 0.25, 1.0628]], "relaxed_in": "BLYP", "starting_structure": "a measured one from the Crystallography Open Database", "before_relaxation": {"space_group": "Pnma", "cell": {"a": 10.79, "b": 3.82, "c": 4.38}, "sites": [["Ge", "4c", 0.121, 0.25, 0.106], ["Se", "4c", 0.352, 0.25, 0.997]]}}, "values": {"volume_Å3_per_atom": 54.31, "density_g_per_cm3": 2.32, "formation_energy_eV_per_atom": -0.252, "band_gap_eV": 1.75, "least_direct_gap_eV": 1.82, "magnetic_order": "none"}, "measured": ["The calculation began from the structure of COD 1528768 (Okazaki, Journal of the Physical Society of Japan 13, 1151, 1958)."], "notes_on_the_results": {"notes": ["Relaxed GeSe: space group Pnma, 8 atoms in the primitive cell, 54.31 Å³ per atom, 2.32 g/cm³", "Neighbours: Ge has 3 Se (1 at 2.62 and 2 at 2.63 Å) [GeSe₃ trigonal pyramid]. Se has 3 Ge (1 at 2.62 and 2 at 2.63 Å). The shortest Ge–Ge distance is 3.90 Å.", "The strongest bonds, judged by their lengths, form layers.", "DFT ends in this structure from a learned potential's guess, which lay near the starting structure.", "Formation energy: −0.252 eV per atom, from Ge (space group Fd-3m) and trigonal Se (space group P3_121).", "Magnetism: no moments survive from a start with parallel spins.", "Band gap (BLYP): 1.75 eV, indirect, from Γ to a point near k = (0.24, 0, 0.39). The least direct gap is 1.82 eV, at Γ. Here k is in the reciprocal axes of the conventional cell."], "on_the_method": {"caveats": ["Its layers, chains or molecules are all but unbound in this functional, so its volume probably depends on where the relaxation stopped."]}}, "run_times": {"this_calculation": ["BLYP single point (8 atoms, 50 k-points, spin-polarised): 13 s on 4 vCPUs (Intel Xeon).", "BLYP relaxation, unconverged (8 atoms, 100 k-points, 30 steps): 9.1 min on 4 vCPUs (Intel Xeon).", "BLYP relaxation, 3 runs (8 atoms): from 17 s (48 k-points, 2 steps) to 10 min (96 k-points, 23 steps) on 4 vCPUs (Intel Xeon), summing to 14 min.", "BLYP single point with band energies, 3 runs (8 atoms, 24 k-points, cell with vacuum): from 12 s (bands at 17 k-points) to 32 s (bands at 60 k-points) on 4 vCPUs (Intel Xeon), summing to 56 s.", "Together these used 95 vCPU-minutes."]}}